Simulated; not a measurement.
{"title": "an adsorbed WOCl₃ taking Cl from the terrace, and leaving as WOCl₄, on W(110) with 1 Cl on the cell's terrace", "sort": "a metal adatom's uptake of a ligand, and its desorption", "process": "chemical etching, by neutral molecules or atoms in a vacuum, with no ions, light or solvent", "equation": "*WOCl₃ + *Cl → WOCl₄(g)", "notation": "A star marks an atom or group that is bound to the metal, and (g) one molecule in the gas. The adatom is written with every ligand that touches it, whether or not that also touches the terrace.", "surface": "W(110), with one W adatom as *WOCl₃, and 1 further Cl on the terrace in each cell (0.9 per nm²). A learned potential relaxed 240 arrangements, and DFT 3 of the lowest that have just those ligands on the adatom, a further Cl near it and a whole terrace. The lowest that kept those ligands and the terrace in DFT began the search for paths. But the energies count from a form that r²SCAN+rVV10 puts about 0.27 eV lower. It came from a later check, which compared the minima that DFT had already met with any new ones that a learned potential proposed and DFT relaxed, with the further Cl at any distance. Another may be lower still.", "series": [{"series": "A metal's adatom takes a ligand from the terrace and desorbs (the element that it takes: Cl; the atoms of that element that it already has: 3; its other ligands, which are O atoms: 1; the atoms of that element on the cell's terrace: 1)", "what_changes": "the metal and its face", "here": "W on W(110)"}, {"series": "A metal's adatom takes a ligand from the terrace and desorbs (the metal and its face: W on W(110); the atoms of that element that it already has: 3; its other ligands, which are O atoms: 1; the atoms of that element on the cell's terrace: 1)", "what_changes": "the element that it takes", "here": "Cl"}, {"series": "A metal's adatom takes a ligand from the terrace and desorbs (the metal and its face: W on W(110); the element that it takes: Cl; its other ligands, which are O atoms: 1; the atoms of that element on the cell's terrace: 1)", "what_changes": "the atoms of that element that it already has", "here": 3}, {"series": "A metal's adatom takes a ligand from the terrace and desorbs (the metal and its face: W on W(110); the element that it takes: Cl; the atoms of that element that it already has: 3; the atoms of that element on the cell's terrace: 1)", "what_changes": "its other ligands, which are O atoms", "here": 1}, {"series": "A metal's adatom takes a ligand from the terrace and desorbs (the metal and its face: W on W(110); the element that it takes: Cl; the atoms of that element that it already has: 3; its other ligands, which are O atoms: 1)", "what_changes": "the atoms of that element on the cell's terrace", "here": 1}], "method": {"slab": "The slab was cut from the bulk crystal, with 4 atomic layers. The lowest 2 are held at the bulk's places. For this record DFT relaxed all but the 32 held atoms of the slab's 70 (W₆₅OCl₄), in a periodic cell of 10.95 by 10.95 Å at 109° (1.13 nm²) that is 22.5 Å high.", "dft": "Plane-wave PAW DFT, with a cutoff of 540 eV (around which the plane waves fade out), a 3×3 mesh of k-points centred on Γ, Gaussian smearing of 0.2 eV and a dipole correction. Each gas is one molecule in a box, at the same cutoff. Structures were converged on r²SCAN+rVV10's own forces, to 0.03 eV/Å unless a doubt says otherwise, by our optimiser, in which a learned potential only chooses the next point. Each energy is then a single point with a search for lower electronic states, magnetic ones included. The values in rev-vdW-DF2 and RPBE are such single points on r²SCAN+rVV10's structures, and not those methods' own minima or saddles. RPBE has no dispersion term, so can put a state that dispersion binds, as it does a large adsorbed molecule, far too high.", "search": "Paths were searched with the potential PET-MAD (PET-MAD-S 1.6, learned from r²SCAN without spin), with D3(BJ) added. From 2 choices of reacting atoms it relaxed 240 poses with the bonds half made, tried to climb from 0 of them to saddles, and drove the bonds from 78 other starts, and found 0 paths. The choices were of these sorts: with Cl pulled along the terrace; with Cl pulled off the terrace. A path, or another reaction altogether, may exist. Beside those counts, a second search from 20 new starts, with another learned potential, offered DFT no further path.", "zero_point_terms": "They are harmonic, from the vibrations of 9 atoms at and around the reacting bonds, with all the others held."}, "known_errors": ["This sort of step hasn't been checked against measurements. In a related check of 14 measured bonds of H, O, Cl and I atoms to metals, r²SCAN+rVV10 overbound by a mean 12% (28% in the four with a halogen), where RPBE erred by 5%.", "In 25 such steps whose site and path were searched again, from other seeds and harder, the barrier moved by a mean 0.09 eV (16%). It fell by 0.1 to 0.2 eV in four, and rose by 0.1 to 0.5 eV in six. ", "Energies are electronic ones, extrapolated to no smearing, with no zero-point, thermal or entropy terms and no spin–orbit coupling. They hold for this slab and coverage, and the slab's size wasn't varied for this case.", "The adatom stands for one that a step edge, an ion or earlier etching has supplied, and the cost of making it isn't included. Real metals often etch through a thicker reacted layer, or as dimers and trimers, which weren't calculated."], "reacting_bonds": {"mechanism_searched": "The adatom binds one more Cl, which may also stay bound to the terrace. The path ends at the adsorbed WOCl₄, if that has a minimum, and the desorption is then given only as an energy.", "bonds_to_form": ["W65–Cl70"], "bonds_free_to_break_or_stay": ["W54–Cl70", "W53–Cl70", "W58–Cl70"]}, "outcome": "No path for this step was found, so the barrier is unknown. The search ended thus: “The search with the potential found no path.” The product is the lowest that a separate search with the potential found, relaxed by DFT.", "values": [{"quantity": "barrier", "definition": "No path was found.", "eV": null}, {"quantity": "reaction energy", "definition": "The energy of the products apart less that of the surface before the step. It's negative where the step releases energy.", "eV": {"r²SCAN+rVV10": 6.6, "rev-vdW-DF2": 5.97, "RPBE": 4.03}, "agreement": "The slab's 2 methods with dispersion agree on the sign, and span 0.63 eV, or 10% of r²SCAN+rVV10's value. RPBE, without dispersion, has the same sign as r²SCAN+rVV10.", "zero_point_term_to_add_eV": {"r²SCAN+rVV10": -0.02}}, {"quantity": "reaction energy to the lowest adsorbed product found", "definition": "The energy of the lowest adsorbed product of a separate search, to which no path was calculated, less that of the surface before the step. In it the adatom is on 3 terrace atoms, and has O at 1.96 Å (on 2 terrace atoms), Cl at 2.35 Å (clear of the terrace), Cl at 2.48 Å (on 2 terrace atoms), Cl at 2.60 Å (on 2 terrace atoms) and Cl at 2.73 Å (on 2 terrace atoms).", "eV": {"r²SCAN+rVV10": 1.69, "rev-vdW-DF2": 1.66, "RPBE": 1.91}, "agreement": "The slab's 2 methods with dispersion agree on the sign, and span 0.03 eV, or 2% of r²SCAN+rVV10's value. RPBE, without dispersion, has the same sign as r²SCAN+rVV10."}, {"quantity": "desorption energy from the lowest adsorbed product found", "definition": "The energy of the products apart less that of this adsorbed product. No barrier to it was searched for.", "eV": {"r²SCAN+rVV10": 4.91, "rev-vdW-DF2": 4.31, "RPBE": 2.12}, "agreement": "The slab's 2 methods with dispersion agree on the sign, and span 0.60 eV, or 12% of r²SCAN+rVV10's value. RPBE, without dispersion, has the same sign as r²SCAN+rVV10."}], "states": {"about": "All of these are r²SCAN+rVV10's, unless a key names another method. An atom's number is its place in the cell, and a bonded neighbour is any atom within about 1.3 times the sum of the covalent radii, which at a saddle can be a mere contact. Energies count from the surface before the step, with any arriving gas far away. Where a molecule has no bound empty level, its LUMO is a state of its box. A d band's centre is taken from 10 eV below the Fermi level to 5 eV above. The dipole is the whole cell's, and is positive where its positive end is on top.", "in_order": [{"state": "the surface before the step", "is": "a minimum", "energy_eV": 0.0, "lengths_Å": {"W65–Cl70": 4.75, "W54–Cl70": 2.48, "W53–Cl70": 2.59, "W58–Cl70": 2.57}, "bonded_neighbours_Å": {"W53": "Cl70 2.59, 10 W at 2.69 to 3.18", "W54": "Cl70 2.48, 10 W at 2.67 to 3.18", "W58": "Cl70 2.57, 10 W at 2.69 to 3.18", "W65": "O66 1.87, Cl67 2.30, Cl69 2.42, Cl68 2.43, W50 2.58, W61 2.86, W49 3.11, W62 3.12", "Cl70": "W54 2.48, W58 2.57, W53 2.59"}, "bader_charges_e": {"W53": 0.13, "W54": 0.16, "W58": 0.13, "W65": 1.41, "Cl70": -0.62}, "work_function_eV": 5.07, "d_band_centres_from_the_fermi_level_eV": {"W53": -0.34, "W54": -0.31, "W58": -0.35, "W65": -0.54}, "dipole_e_Å": 0.01}, {"state": "the surface after the step", "is": "a minimum", "bonded_neighbours_Å": {"W53": "10 W at 2.68 to 3.16", "W54": "10 W at 2.68 to 3.16", "W58": "10 W at 2.68 to 3.16"}, "bader_charges_e": {"W53": -0.06, "W54": -0.06, "W58": -0.06}, "work_function_eV": 4.99, "dipole_e_Å": 0.06}, {"state": "the leaving gas", "is": "a molecule of WOCl₄", "lengths_Å": {"W65–Cl70": 2.29}, "bonded_neighbours_Å": {"W65": "O66 1.67, Cl70 2.29, Cl69 2.29, Cl67 2.29, Cl68 2.29", "Cl70": "W65 2.29"}, "bader_charges_e": {"W65": 2.61, "Cl70": -0.47}, "homo_lumo_gap_eV": {"r²SCAN+rVV10": 2.36}}]}, "structures": {"about": "Positions in Å of the reacting groups and the atoms that hold them, with the vacuum along +z. The minima and saddles are r²SCAN+rVV10's. The slab is periodic in its plane, so two bonded atoms may be printed a cell apart.", "the surface before the step": "W49 3.65 5.17 12.73; W50 2.75 7.76 12.67; W53 6.41 5.14 12.66; W54 5.44 7.80 12.65; W58 -2.70 7.74 12.66; W61 0.88 5.10 12.78; W62 0.01 7.75 12.74; W65 2.00 6.68 14.89; O66 0.92 5.17 14.74; Cl67 2.93 7.96 16.55; Cl68 -0.07 7.91 15.22; Cl69 3.82 5.11 15.20; Cl70 6.74 6.88 14.55", "the surface after the step": "W49 3.65 5.16 12.64; W50 2.74 7.74 12.64; W53 6.39 5.16 12.64; W54 5.48 7.74 12.64; W58 8.21 7.74 12.64; W61 11.86 5.16 12.64; W62 10.95 7.74 12.64"}, "run_times": ["search for an adatom's site with the learned potential PET-MAD and D3(BJ), 2 runs (70 atoms): 399 to 938 s each on 16 vCPUs (AMD EPYC, Intel Xeon).", "r²SCAN+rVV10 relaxation, with the learned potential PET-MAD choosing the steps, 11 runs (64 to 70 atoms): 110 to 547 s each on 16 vCPUs (AMD EPYC, AMD EPYC 9755, Intel Xeon, Intel Xeon 6975P-C).", "r²SCAN+rVV10 single point, with a search for lower electronic states, 11 runs (64 to 70 atoms): 466 to 1,206 s each on 16 vCPUs (AMD EPYC, AMD EPYC 9755, Intel Xeon, Intel Xeon 6975P-C).", "r²SCAN+rVV10 relaxations of a molecule in the DFT code, from several shapes and spins (6 atoms): 148 s on 8 vCPUs (AMD EPYC).", "search for the step's paths with the learned potential PET-MAD and D3(BJ), 2 runs (70 atoms): 4,948 to 5,317 s each on 16 vCPUs (AMD EPYC, Intel Xeon).", "starts for a second search with the learned potential PET-MAD and D3(BJ), 2 runs (70 atoms): 180 to 436 s each on 8 vCPUs (AMD EPYC, Intel Xeon).", "searches for saddles and their ends with a learned potential, and not DFT, 2 runs (70 atoms): 121 to 165 s each on one shared H100.", "search for the lowest product with the learned potential PET-MAD and D3(BJ) (70 atoms): 100 s on 16 vCPUs (Intel Xeon).", "r²SCAN+rVV10 relaxation of a molecule in the DFT code, with the learned potential PET-MAD choosing the steps, 2 runs (6 atoms): 18 to 29 s each on 8 vCPUs (AMD EPYC).", "r²SCAN+rVV10 single point of a molecule in the DFT code, with a search for lower electronic states, 2 runs (6 atoms): 50 to 55 s each on 8 vCPUs (AMD EPYC, Intel Xeon).", "rev-vdW-DF2 single point of a molecule in the DFT code, with a search for lower electronic states (6 atoms): 27 s on 8 vCPUs (Intel Xeon).", "RPBE single point of a molecule in the DFT code, with a search for lower electronic states (6 atoms): 23 s on 8 vCPUs (AMD EPYC).", "rev-vdW-DF2 single point, with a search for lower electronic states, 3 runs (64 to 70 atoms): 240 to 1,103 s each on 16 vCPUs (AMD EPYC, AMD EPYC 9755).", "RPBE single point, with a search for lower electronic states, 3 runs (64 to 70 atoms): 251 to 581 s each on 16 vCPUs (AMD EPYC, AMD EPYC 9755).", "r²SCAN+rVV10 force constants by finite differences in the DFT code, 2 runs (64 to 70 atoms): 577 to 3,301 s each on 16 vCPUs (AMD EPYC, AMD EPYC 9755).", "r²SCAN+rVV10 force constants by finite differences in the DFT code (6 atoms): 179 s on 8 vCPUs (Intel Xeon)."]}